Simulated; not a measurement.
{"property": "XPS core-level shifts at a defect", "host": "silicon", "formula": "Si", "space_group": "Fd-3m", "defect": "Ge on a site of Si", "symbol": "Ge_Si(0)", "charge": 0, "series": ["Core-level shifts of the host's atoms around a guest on a site of Si in silicon"], "method": "Every value is calculated by DFT, and not measured, in the plane-wave PAW program VASP 6.6.1. The cell has 216 sites, on a lattice from r²SCAN in our DFT code, with one mean-value k-point, a cutoff of 410 eV, a finer grid for the density than usual and the PAW files Ge_d_GW and Si_GW. The start is the lowest state of this charge in an earlier search of many sites, shapes and spins, in r²SCAN and HSE06. Its relaxation is in the meta-GGA r²SCAN, as a closed shell. That state's bonds, charges and core levels are used to choose at most three atoms, within 5.5 Å of the defect. On that structure, r²SCAN, the screened hybrid HSE06 and the GGA PBEsol give each one's binding energy as the difference of two total energies (ΔSCF), without and with a whole core hole. Its electron leaves the cell, the valence electrons relax, and the atoms and the other core electrons are held. The hole has no spin, and there is no spin–orbit coupling. Such an energy holds a constant of the PAW file, so only its shift is given, from a reference in the same supercell. Our own code aligns each cell with the perfect one by its far atoms' core levels, and takes out the potential of a charged defect's images, as Kumagai and Oba's point charges (Phys. Rev. B 89, 195205) in the crystal's calculated static permittivity. The warm-ups start from neutral atoms' density, which in a charged cell draws a harmless warning from VASP's mixer (BRMIX).", "definitions": "A positive shift is to a higher binding energy. It's that between two peaks of one sample, with one Fermi level, in the limit of few defects. A defect that moves the Fermi level also moves all the peaks together, which isn't counted. A charged defect's own potential is counted, with no screening by free carriers or by a nearby defect of the other sign. The initial-state part is from the Kohn–Sham core level in the ground state, and the screening part is the rest, which is negative where the electrons screen the hole better than at the reference. The final state is the one that an SCF with a closed shell reached, and there are no satellites, widths or intensities. Few atoms lie beside a dilute defect, so a shift doesn't show that its peak could be seen. A small v is a vacancy.", "lab_check": "This method missed its lab check, whose mark was a mean miss of 25%. On 36 shifts of a host's atom with one or two known bonds changed, r²SCAN's mean miss was 0.63 eV, or 56% of the measured shifts' mean size (59% in HSE06 and 52% in PBEsol). Of the 34 that were measured at 0.3 eV or more, it gave 33 the right sign and 1 almost no shift, but it gave the smaller shift of Si–H in silicon the wrong sign. All are lines of O, C, Si, Ge or As, so no metal's line was checked, and none was measured at a lone defect in a bulk crystal. They are of the same bond at a surface, at an interface or in a film, where its strain, screening and charge differ. Our shift was too large in 13 of the 14 where our defect was charged (mostly O–H), and too small in 15 of the 22 where it was neutral. On 6 shifts between two forms of a guest, mostly in heavily doped or implanted samples, r²SCAN's mean miss was 2.55 eV (89%), with every sign right. Most of that miss is from two shifts in SiO₂ between forms of opposite charge, which it made about 2.5 times too large.", "known_error": "In our tests in r²SCAN, a cell about twice as large moved 35 shifts at 16 charged defects by a mean 0.02 eV (1.5% of their mean size) and at most 0.08, and 12 shifts at 6 neutral ones by a mean 0.04 eV (6%) and at most 0.15, at a deep defect in silicon. A cutoff of 600 eV with harder PAW files for the light elements moved 20 shifts by a mean 0.01 eV (0.7%). Like atoms' core levels in the perfect cells differ by up to 0.04 eV, and mostly by under 0.01, so a shift of under 0.1 eV means little. Searching 61 defects again, with three times the random moves, found a lower state at 7 of their 183 stable charges (4%).", "notes": ["Ge's own line isn't given, as this defect is the reference for Ge's other forms in this crystal.", "With one k-point, atoms that should be alike beside a deep defect in silicon can differ in their places and shifts, and the most shifted of them is the one given. ", "In our tests on a few gas molecules, the frozen core of this PAW file for Si made Si 2p shifts about 10% larger than all-electron ΔSCF's in PySCF with bonds to F or Cl, and about 20% with bonds to O."], "lines": [{"line": "Si 2p", "atom": "Si5", "which": "the Si whose bonds the defect changes most, or one of several such, which is on or near a site of its own, 2.4 Å from the nearest part of the defect", "neighbours_in_r²SCAN": "3 Si at 2.35 Å and 1 Ge at 2.40 Å", "against": "the line of Si in the perfect crystal", "shift_eV": {"r²SCAN": 0.02, "HSE06": 0.01, "PBEsol": 0.02}, "agreement_between_methods": "The three methods agree that it's within 0.1 eV of zero. They span 0.01 eV.", "parts_in_r²SCAN_eV": {"initial_state": 0.05, "screening": -0.03}, "alignment_and_images_included_in_r²SCAN_eV": -0.01, "reference_sites_in_r²SCAN": [{"neighbours": "4 Si at 2.36 Å"}]}], "structure_in_r²SCAN": {"shape": "One Ge lies on a 4-fold site of Si, with 4 Si at 2.39 to 2.40 Å.", "largest_force_eV_per_Å": 0.02, "triplet_above_the_closed_shell_at_this_structure_and_k_point_eV": 1.09, "nearest_and_most_shifted_atoms": {"columns": "atom, x, y and z (Å from the defect's middle), and initial-state shift (eV; Si 2p) from its own site in the perfect crystal, or for one of the defect's own atoms from its reference", "rows": ["Ge1 0.000 0.000 0.000 –", "Si2 -1.382 1.382 1.382 +0.05", "Si3 1.382 -1.382 1.382 +0.05", "Si4 -1.382 -1.382 -1.382 +0.05", "Si5 1.383 1.383 -1.383 +0.05", "Si6 2.729 0.000 -2.728 -0.01", "Si7 0.000 2.729 -2.728 -0.01", "Si8 2.729 2.729 0.000 -0.01", "Si9 -2.729 -0.001 -2.728 -0.01", "Si10 -2.729 2.729 0.001 -0.01", "Si11 -0.001 -2.729 -2.728 -0.01", "Si12 2.729 -2.729 0.001 -0.01", "Si13 2.729 -0.001 2.729 -0.01", "Si14 -0.001 2.729 2.729 -0.01", "Si15 -2.729 -2.729 0.000 -0.01", "Si16 -2.729 0.000 2.729 -0.01"]}, "primitive_cell_Å": ["0.0000 2.7221 -2.7221", "-2.7221 -2.7221 0.0000", "0.0000 2.7221 2.7221"], "supercell_matrix": [[-3, -6, -3], [-3, 0, 3], [-3, 0, -3]], "nearest_image_Å": 16.3}, "run_times": ["r²SCAN relaxation in VASP, with core levels and a triplet's single point (216 atoms): 1,030 s on 16 vCPUs (AMD EPYC).", "r²SCAN relaxation of the perfect cell in VASP, with core levels (216 atoms): 643 s on 16 vCPUs (AMD EPYC).", "r²SCAN single point in VASP, and its Bader charges in critic2 (216 atoms): 1,472 s on 16 vCPUs (AMD EPYC).", "r²SCAN single points without a core hole and with each, in VASP, from a semilocal warm-up, 2 runs (216 atoms): 646 to 660 s each on 16 vCPUs (Intel Xeon).", "HSE06 single point without a core hole, in VASP, from a semilocal warm-up, 2 runs (216 atoms): 1,165 to 1,247 s each on 16 vCPUs (Intel Xeon).", "HSE06 single point with a core hole, in VASP, from a semilocal warm-up, 2 runs (216 atoms): 1,338 to 1,392 s each on 16 vCPUs (AMD EPYC).", "PBEsol single points without a core hole and with each, in VASP, from a semilocal warm-up, 2 runs (216 atoms): 422 to 560 s each on 16 vCPUs (AMD EPYC, Intel Xeon).", "PBEsol single point without a core hole, in VASP, from a semilocal warm-up (216 atoms): 143 s on 16 vCPUs (Intel Xeon)."]}